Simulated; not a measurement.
{"formula": "Y2Rh3AuGe4", "space_group": "P-4m2", "property": "electric field gradients and quadrupole couplings", "method": {"name": "r²SCAN", "program": "dft", "known_error": "In our tests on 74 crystals, none a known magnet or with a U, 83 quadrupole couplings lay typically 10% from the measured ones, but small ones can be far off, and in four salts with nearly degenerate d orbitals Fe's Mössbauer splittings were mostly 1.6 to 3 times too large."}, "notes": ["The gradients are for atoms at rest. Vzz is the tensor's principal value of largest size. A coupling is the size of eQVzz/h, for the isotope's tabulated quadrupole moment Q (Stone, IAEA, INDC(NDS)-0833, 2021). A site's number counts its element's sites in the structure's order. The gradients are calculated with harder PAW data than usual, which can change the gradients at elements other than Au by about a tenth.", "Spin–orbit coupling is left out, which can move the gradients at and beside Au. In our tests it moved some heavy elements' by next to nothing, and Bi's in Bi₂Se₃ by over half."], "caution": "Some of these results are doubtful; see the notes after them.", "structure": {"cell": {"a": 4.214, "c": 10.161}, "sites": [["Y", "2g", 0, 0.5, 0.26], ["Rh", "1a", 0, 0, 0], ["Rh", "2g", 0, 0.5, 0.6233], ["Au", "1b", 0.5, 0.5, 0], ["Ge", "1c", 0.5, 0.5, 0.5], ["Ge", "1d", 0, 0, 0.5], ["Ge", "2g", 0, 0.5, 0.8573]], "relaxed_in": "r²SCAN", "starting_structure": "a calculated one from the Alexandria database"}, "values": {"sites": {"Y": {"Vzz_1e21_V_per_m2": 3.02, "asymmetry": 0.33}, "Rh1": {"Vzz_1e21_V_per_m2": -2.52, "asymmetry": 0.0}, "Rh2": {"Vzz_1e21_V_per_m2": 0.79, "asymmetry": 0.94}, "Ge1": {"Vzz_1e21_V_per_m2": -5.23, "asymmetry": 0.0, "isotope": "73Ge", "quadrupole_coupling_size_MHz": 24.8, "highest_NQR_line_MHz": 4.13}, "Ge2": {"Vzz_1e21_V_per_m2": -5.79, "asymmetry": 0.0, "isotope": "73Ge", "quadrupole_coupling_size_MHz": 27.5, "highest_NQR_line_MHz": 4.58}, "Ge3": {"Vzz_1e21_V_per_m2": 4.81, "asymmetry": 0.74, "isotope": "73Ge", "quadrupole_coupling_size_MHz": 22.8, "highest_NQR_line_MHz": 3.63}}}, "ground_state": {"method": "r²SCAN", "program": "dft", "energy_above_hull_meV_per_atom": 82, "magnetic_order": "ferromagnetic", "kind_of_order_is_decided_in_this_method": false}, "notes_on_the_results": {"notes": ["The run for the nuclei lost most of the crystal's weak moments, so its values aren't those of the magnetic state.", "By Löwdin's projections, Au's d orbitals hold 9.54 electrons, and dxy + dx²−y² − (dxz + dyz)/2 − dz² is 0.00, with z along the axis of Vzz. These counts move charge from anions to cations, so they compare only between sites with like neighbours, and to about 0.03 electron. A positive imbalance makes Vzz more positive, but uneven p orbitals, which aren't counted, often outweigh it.", "At Y, Rh1, Rh2, Ge1, Ge2 and Ge3, a coarser mesh of k-points may change the gradient by up to a quarter, or by 0.04 × 10²¹ V/m² where it is small.", "Where the asymmetry is near 1, Vzz's sign and axis say little.", "The remaining notes are on the crystal's structure and ground state.", "DFT often gives a metal weak moments that the real one lacks, so this one's may not be real."]}, "run_times": {"this_property": ["r²SCAN single point with electric field gradients, 2 runs (10 atoms, spin-polarised, 800 eV cutoff): 5.9 min (1,024 k-points) and 8.5 min (2,250 k-points) on 16 vCPUs.", "r²SCAN single point (10 atoms, 486 k-points, spin-polarised): 42 s on 16 vCPUs (AMD EPYC).", "Together these used 4.0 vCPU-hours."]}}